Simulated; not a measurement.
{"formula": "UOF4", "space_group": "R3m", "property": "second-order optical susceptibility", "method": {"name": "r²SCAN perturbation theory to third order, for the electrons at low frequency with the ions held", "program": "The DFT code, with our own scripts for the figures over directions", "known_error": "In our tests on 17 crystals with gaps over 1.5 eV in r²SCAN, a main entry was typically 15% from the one measured with infrared light and at worst 3 times it, in NaNO₂, and small entries were far rougher."}, "notes": ["The response has local fields but no excitons, and keeps r²SCAN's own gap, which is about 2.9 eV on its k-mesh, though a mesh can miss the band edges.", "d is half of χ⁽²⁾, in Voigt's notation with x along a and z along c. Symmetry, and Kleinman's at low frequency, gives the entries that aren't listed, and all change sign in the inverted crystal.", "A powder's d is Kurtz and Perry's root mean square over orientations, which ignores phase matching. The largest d is a size, without its sign.", "The tests that give the known error had no compound of U.", "The values leave out spin–orbit coupling.", "The remaining notes are on the crystal's structure and ground state.", "Where empty 5f levels set the gap, that in r²SCAN can be far narrower than a hybrid functional's, and we haven't tested it against measurement.", "With spin–orbit coupling a gap in r²SCAN is usually too narrow, so it needn't be nearer the real one than the gap without."], "caution": "Some of these results are doubtful; see the notes after them.", "values": {"powder_d_pm_per_V": 2.2, "largest_d_with_pump_and_harmonic_polarised_alike_pm_per_V": 3.35, "light_polarised_for_that_d": "along c", "d_pm_per_V": {"d33": -3.35, "d31": -1.33, "d22": -0.03}, "refractive_indices_for_light_polarised": {"across c": 1.616, "along c": 1.579}, "miller_ratio_pm_per_V": 0.566}, "structure": {"cell": {"a": 13.348, "c": 5.68}, "sites": [["U", "9b", 0.1379, 0.8621, 0], ["O", "9b", 0.196, 0.804, 0.2012], ["F", "9b", 0.0748, 0.9252, 0.7718], ["F", "9b", 0.0774, 0.9226, 0.261], ["F", "18c", 0.0912, 0.3801, 0.7485]], "relaxed_in": "r²SCAN", "starting_structure": "a measured one from the Crystallography Open Database"}, "ground_state": {"method": "r²SCAN", "program": "dft", "energy_above_hull_meV_per_atom": 27, "magnetic_order": "none"}, "notes_on_the_results": {"notes": ["Miller's ratio is the powder's d over the cube of the mean linear susceptibility. The run bounds its own numerical error at 0.16 pm/V in an entry of d.", "A polar vibration, at 10 cm⁻¹, is too near zero to tell whether the crystal would distort."]}, "run_times": {"this_property": ["r²SCAN DFPT Raman tensors and χ⁽²⁾ with their ground state (18 atoms, 4×4×4 k-mesh, 4×4×4 k-mesh for the field's response in a reduced basis): 10 min on 16 vCPUs (AMD EPYC)."]}}